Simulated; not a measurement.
{"formula": "Ta2C", "space_group": "P-3m1", "property": "relaxed structure and ground state", "method": {"name": "r²SCAN", "program": "ABINIT 10.8.3", "in_general": "The crystal is relaxed with density functional theory in ABINIT, a plane-wave PAW code, using r²SCAN, a meta-GGA functional, with spin. DFT starts from a learned potential's guess (PET-MAD or PET-OMat) where that lies near the starting structure, and from the starting structure too where the guess goes far. A few collinear magnetic orders are tried wherever a moment survives, and the relaxation keeps the starting symmetry unless such an order lowers it. All this is at 0 K, for perfectly ordered crystals, without zero-point energy, spin–orbit coupling, a Hubbard U or long-range dispersion forces. ABINIT's PAW files are the JTH set, which was made with PBE."}, "structure": {"cell": {"a": 3.111, "c": 4.944}, "sites": [["Ta", "2d", "1/3", "2/3", 0.2539], ["C", "1a", 0, 0, 0]], "relaxed_in": "r²SCAN", "starting_structure": "a measured one from the Crystallography Open Database", "before_relaxation": {"space_group": "P-3m1", "cell": {"a": 3.106, "c": 4.946}, "sites": [["Ta", "2d", "1/3", "2/3", 0.252], ["C", "1a", 0, 0, 0]]}}, "values": {"volume_Å3_per_atom": 13.82, "density_g_per_cm3": 14.98, "formation_energy_eV_per_atom": -0.686, "band_gap_eV": 0.0, "magnetic_order": "none"}, "measured": ["Measured at an unlisted temperature: a = 3.106 Å and c = 4.946 Å (Zeitschrift für Kristallographie - New Crystal Structures 216, 329, 2001; COD 8101059). The relaxed volume is 0.3% larger. In the measured cell, the relaxed fractional coordinates put every atom within 0.01 Å of its measured place."], "notes_on_the_results": {"notes": ["Relaxed Ta₂C: space group P-3m1, 3 atoms in the primitive cell, 13.82 Å³ per atom, 14.98 g/cm³", "Neighbours: Ta has 3 C at 2.19 Å and 12 Ta (3 at 3.02, 3 at 3.09 and 6 at 3.11 Å). C has 6 Ta at 2.19 Å [CTa₆ octahedron].", "Formation energy: −0.686 eV per atom, from bcc Ta (space group Im-3m) and graphite (space group P6_3/mmc).", "Magnetism: no moments. No lower state came from starting with parallel spins.", "Band gap (r²SCAN): none, so it is a metal. Its electrons could fill whole bands, but these overlap the next by at least 0.77 eV. The density of states at the Fermi level, averaged over about 0.1 eV, is 0.22 per eV per atom."]}, "run_times": {"this_calculation": ["ABINIT, r²SCAN single point, 3 runs (3 atoms, light settings): from 36 s (700 k-points) to 67 s (700 k-points, spin-polarised) on 16 vCPUs (AMD EPYC), summing to 2.4 min.", "The learned potential PET-OMat, finite-difference Hessian to precondition DFT's relaxation, 2 runs (3 atoms): 5 to 8 s each on 4 vCPUs.", "ABINIT, r²SCAN relaxation, 2 runs (3 atoms): 64 s (576 k-points, 2 steps) and 3.4 min (3,179 k-points, 3 steps) on 16 vCPUs (AMD EPYC).", "ABINIT, r²SCAN single point with band energies (3 atoms, 1,352 k-points, bands at 349 k-points): 81 s on 16 vCPUs (AMD EPYC).", "Together these used 2.2 vCPU-hours."]}}